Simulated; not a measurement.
{"formula": "BaGe2O5", "space_group": "Cmce", "property": "point defect", "of": {"defect": "O vacancy", "site": ["O", "8e", 0.25, 0.2536, 0.25]}, "method": {"name": "DD-RSH-CAM supercell at one k-point, with the atoms held where r²SCAN left them after a search in PBEsol, and corrected for its size", "program": "VASP 6.6.1, with our DFT code for the band gap and the permittivities, and pydefect 0.10.1 for the correction", "known_error": "Seven anion vacancies' levels were 0.2 eV from measured ones on average."}, "notes": ["VASP then ran DD-RSH-CAM on four of the defect's structures and on the perfect cell, with the atoms held. Those are the states that were stable in r²SCAN or might become so, and the hybrid hasn't tested any other charge. The valence-band top is the perfect cell's highest level, moved by r²SCAN's step from its k-point to the true top, and the gap of 5.5 eV is DD-RSH-CAM's by our DFT code. DD-RSH-CAM's share of exact exchange falls from 100% at short range to 26% at long range, which is the inverse of the crystal's electronic permittivity, and is half way between at 0.3 Å.", "In our tests on nine oxides of Zn, Cd or main-group metals, DD-RSH-CAM's gap was always wider than the measured one, by 0.7 eV on average. So this gap may be too wide, and levels may lie nearer one edge or both than is given.", "The remaining notes are on the crystal's structure and ground state.", "The measured crystal that matches it was made under high pressure, and may be only metastable at normal pressure.", "The gap in r²SCAN is typically 20 to 30% too narrow, by our tests."], "caution": "Some of these results are doubtful; see the notes after them.", "structure": {"cell": {"a": 5.546, "b": 9.874, "c": 14.359}, "sites": [["Ba", "8f", 0, 0.1629, 0.0806], ["Ge", "8f", 0, -0.0041, 0.359], ["Ge", "8f", 0, 0.1721, 0.8176], ["O", "8e", 0.25, 0.2536, 0.25], ["O", "8f", 0, -0.0055, 0.2386], ["O", "8f", 0, 0.1676, 0.3989], ["O", "16g", 0.2437, 0.0903, 0.9063]], "relaxed_in": "r²SCAN", "starting_structure": "a measured one from the Crystallography Open Database"}, "values": {"host_band_gap_eV": 5.51, "stable_charges": [2, 0], "further_charges_may_be_stable": true, "transition_levels": [{"charges": "+2/0", "above_valence_band_eV": 4.47, "below_conduction_band_eV": 1.04}]}, "ground_state": {"method": "r²SCAN", "program": "our DFT code", "energy_above_hull_meV_per_atom": 29, "magnetic_order": "none"}, "notes_on_the_results": {"notes": ["Charges from +2 to 0 were calculated, in a supercell of 96 atoms whose images lie 9.7 Å apart. There, at one mean-value k-point, away from Γ, VASP relaxed nine defect structures with PBEsol, and then, with r²SCAN, the best at each charge that the defect held. A relaxation stops, often at its first step in the second functional, once it is predicted to gain under 4 meV more in the first or 8 meV in the second, and that gain is counted. One that runs out of steps may have up to 50 meV left. The size correction (after Kumagai and Oba) uses a static permittivity of 11.1 to 14.9 by axis. Of three sites it is on the one that is lowest at a charge of +2, by 1.32 and 1.74 eV in PBEsol. Its other charges were started only there, and on another site its levels may differ. Of the four sites that O has, only three were calculated.", "As the Fermi level rises through the gap, the defect's charge seems to go from +2 to 0. (+2/0) lies 4.47 eV above the valence-band top and 1.04 eV below the conduction-band bottom. It takes more than one electron at once, but there the charge +1 lies 0.05 eV higher, so near that a negative U isn't shown. No negative state was found to be stable in the gap.", "Counting from the valence-band top, the study from r²SCAN's energies, in HSE06's gap of 3.9 eV, has (+2/+1) at 2.71 eV; (+1/0) unsettled at 3.35 eV. That puts (+2/+1) 1.20 eV below HSE06's conduction-band bottom. That study's energy at a charge of +1 isn't plain r²SCAN's, whose self-interaction tends to spread a carrier. The trapped electron's energy is taken from its orbital, as calculated in the same structure without that carrier. Not all of that study's levels are settled.", "At a charge of +2, its 2 nearest Ge (at first 1.84 Å away) move about 0.35 Å outwards. At a charge of 0, its 2 nearest Ge (at first 1.84 Å away) move about 0.15 Å inwards.", "At a charge of +1, DD-RSH-CAM leaves a force of 0.8 eV/Å, net of any in the perfect cell, on an atom of a localised state that misses being stable by 0.05 eV, so that state might gain up to some tenths of an eV by relaxing. With self-interaction taken out, the study in r²SCAN traps an electron 1.20 eV from the conduction-band bottom, at a charge of +1. Methods can differ by half an eV or more on such a carrier, even on one structure.", "No run was made at a negative charge, since the search stops where PBEsol shows no level of the defect's own for more electrons, so such a state isn't ruled out.", "The study in r²SCAN has these doubts, which the hybrid hasn't tested. A separate search, for the crystal's neutral vacancies, which our DFT code relaxed from a learned potential's guesses, found this defect lower, with a formation energy at the valence-band top of 0.34 eV at a charge of 0, though perhaps on another site. So a stable charge or a level may be missing or wrong here."]}, "run_times": {"this_property": ["Our DFT code, r²SCAN DFPT permittivity and Born charges with their ground state (32 atoms, 50 k-points, further k-points of its own for the field's response): 62 s on 16 vCPUs (AMD EPYC).", "Our DFT code, RPA@r²SCAN dielectric matrix at one q-point with its ground state (32 atoms, 3 k-points, 1,640 empty bands, 150 eV screening cutoff): 60 s on 16 vCPUs (AMD EPYC).", "Our DFT code, DD-RSH-CAM single point (32 atoms, 32 k-points): 3.3 min on 16 vCPUs (AMD EPYC).", "Our DFT code, r²SCAN single point (32 atoms, 32 k-points): 18 s on 4 vCPUs (AMD EPYC).", "Our DFT code, HSE06 single point (32 atoms, 32 k-points): 2.7 min on 16 vCPUs (AMD EPYC).", "Our DFT code, r²SCAN single point with band energies (32 atoms, 54 k-points, bands at 4 k-points): 33 s on 4 vCPUs (AMD EPYC).", "Our DFT code, r²SCAN DFPT Γ-point phonons, permittivity and Born charges with their ground state (32 atoms, 50 k-points, further k-points of its own for the field's response): 3.4 min on 16 vCPUs (AMD EPYC).", "pydefect, finite-size charge corrections, 17 runs: 2 to 5 s each on 4 vCPUs (AMD EPYC), summing to 46 s.", "Its runs, timed or not, include those on the perfect crystal, and the semilocal search for the defect's structures."]}}